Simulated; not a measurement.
{"material": "amorphous Hf₉₁Al₉ oxide", "family": "amorphous high-κ oxides", "design": {"base": "Hf", "second": "Al", "second_percent": 9, "third": null, "third_percent": 0, "fourth": null, "fourth_percent": 0, "nitrogen": 0}, "nominal_atomic_percent": {"Al": 3.05, "Hf": 30.8, "O": 66.16}, "method": "The learned potential PET-MAD-S 1.6 cooled 6 melts of about 100 atoms (starting temperature 4000 to 4500 K) at 93 to 260 K/ps, with its pressure corrected to DFT's, to 45% of their starting temperature, and then to 300 K in a few ps. r²SCAN+rVV10 then relaxed each glass's atoms and volume at 0 K. Springs kept the hot anions from pairing. So fast a quench leaves more disorder than a real glass has, and the composition may really crystallise or unmix. VASP then calculated the cells in r²SCAN+rVV10 at one k-point, without spin. A cell counts as relaxed if no force is over 0.15 eV/Å. A learned potential proposes how the ions follow a strain or a field, and directions in which it slides are pinned. That can leave one cell's modulus a fifth too high. The moduli are Voigt's averages, an upper bound. Neighbours are counted within 1.32 times the cation's usual distance to its three nearest anions, and their means are over the cations. The mean bond length averages each kind of bond's median. The formation energy is from the elements' crystals and molecules, whose runs had their own cutoff and k-meshes, with no correction. The electrons' responses are plain r²SCAN's. The spectrum is of independent electrons on a finer mesh, with the empty bands raised by HSE06's shift. Tauc's line is fitted where α is 30,000 to 200,000 per cm, and no gap is given where it ends well below the cells' lowest transitions. The index is at 633 nm, from ε∞ in a finite field, with that spectrum's dispersion.", "check_against_measurements": {"summary": "Against measurements on dense films and bulk glasses of oxides and oxynitrides, this method's mean error, and its root-mean-square error in a change, were: density 1% low and 5% (45 cases); Young's modulus 18% low and 21% (29 cases); index 1% high and 3% (34 cases); dielectric constant κ 3% low and 37% (76 cases); Tauc gap 13% low and 23% (31 cases, and 1 with no value). Over amorphous materials of all sorts, they were 1% high and 2% for 50 bond lengths, and 1% high and 13% for 53 coordination numbers. No formation energy or thermal conductivity was compared.", "properties": {"density": {"bar": "met", "least_change_taken_as_resolved": "12%"}, "Young's modulus": {"bar": "missed, with an error in a change of 21% (23% among films), against a bar of 11% and 64% for predicting no change", "least_change_taken_as_resolved": "26%"}, "refractive index": {"bar": "missed, with an error in a change of 4.1% among films, against a bar of 3.5% and 19% for predicting no change", "least_change_taken_as_resolved": "7%"}, "dielectric constant κ": {"bar": "missed, with an error in a change of 37% (45% among films), against a bar of 15% and 90% for predicting no change", "least_change_taken_as_resolved": "57%"}, "Tauc gap": {"bar": "missed, with an error in a change of 23%, against a bar of 9% and 39% for predicting no change", "least_change_taken_as_resolved": "26%"}, "mean bond length": {"bar": "missed, with an error in a change of 2.7% among films, against a bar of 2% and 22% for predicting no change", "least_change_taken_as_resolved": "4%"}, "mean coordination number": {"bar": "missed, with an error in a change of 13% (15% among films), against a bar of 10% and 69% for predicting no change", "least_change_taken_as_resolved": "17%"}}}, "density_g_per_cm3": {"mean": 8.884, "standard_error": 0.081, "cells": 6}, "youngs_modulus_gpa": {"mean": 141.003, "standard_error": 3.404, "cells": 6}, "refractive_index": {"mean": 2.049, "standard_error": 0.012, "cells": 4}, "static_dielectric_constant": {"mean": 17.884, "standard_error": 0.684, "cells": 4}, "tauc_gap_ev": {"mean": 5.528, "standard_error": 0.023, "cells": 4}, "mean_coordination": {"mean": 6.129, "standard_error": 0.045, "cells": 6}, "mean_bond_length_angstrom": {"mean": 2.079, "standard_error": 0.002, "cells": 6}, "formation_energy_ev_per_atom": {"mean": -3.675, "standard_error": 0.01, "cells": 6}, "reuss_lower_bound_on_youngs_modulus_gpa": 125.605, "neighbours": {"Al": {"O": {"number": 4.722, "median_distance_angstrom": 1.827}}, "Hf": {"O": {"number": 6.266, "median_distance_angstrom": 2.098}}, "O": {"Al": {"number": 0.215, "median_distance_angstrom": 1.827}, "Hf": {"number": 2.919, "median_distance_angstrom": 2.098}}}, "spectrum": {"note": "Near and below the gap it includes the defect states that so fast a quench leaves.", "photon_energy_ev": [4.5, 5.0, 5.5, 6.0, 6.5, 7.0, 7.5, 8.0, 8.5], "epsilon_2": [0.0, 0.0, 0.033, 0.328, 1.199, 2.612, 3.998, 4.879, 5.205]}, "notes_on_the_results": {"remarks": ["1 of the 6 melts showed Bragg peaks at first, and ended amorphous only when cooled again, faster.", "HSE06's highest filled and lowest empty levels at Γ, which may be a defect's, lie 5.12, 5.31, 5.29, 5.65 eV apart in the cells. It puts the six levels on each side of the gap 1.11 eV further apart, on average, than r²SCAN does.", "Tauc's line is fitted to the cells' mean r²SCAN spectrum of independent electrons, raised by that much, where α is 30,000 to 200,000 cm⁻¹. α first reaches 10,000 cm⁻¹ at 5.70 eV and 100,000 cm⁻¹ at 6.35 eV.", "The cells' own indices are 2.065, 2.061, 2.014, 2.056, and those cells' mean density is 8.894 g/cm³."]}, "run_times": ["melt and quench on the learned potential PET-MAD-S 1.6 (with VASP's single points, to correct its pressure), 2 runs (98 to 103 atoms): 5,859 to 6,130 s each on 4 vCPUs (AMD EPYC).", "r²SCAN+rVV10 relaxation in VASP, 6 runs (98 to 103 atoms): 301 to 1,627 s each on 16 vCPUs (AMD EPYC, Intel Xeon).", "r²SCAN response to a field in VASP, 4 runs (98 to 103 atoms): 829 to 1,799 s each on 16 vCPUs (AMD EPYC, Intel Xeon).", "r²SCAN+rVV10 force constants in VASP, 4 runs (98 to 103 atoms): 708 to 1,133 s each on 16 vCPUs (AMD EPYC).", "r²SCAN+rVV10 elastic constants in VASP, 6 runs (98 to 103 atoms): 741 to 1,179 s each on 16 vCPUs (AMD EPYC, Intel Xeon).", "HSE06 levels in VASP, 4 runs (98 to 103 atoms): 182 to 392 s each on 16 vCPUs (AMD EPYC, Intel Xeon).", "r²SCAN optical spectrum in VASP, 4 runs (98 to 103 atoms): 512 to 831 s each on 16 vCPUs (AMD EPYC).", "melt and quench on the learned potential PET-MAD-S 1.6, 4 runs (98 to 100 atoms): 3,828 to 9,677 s each on 4 vCPUs (AMD EPYC, Intel Xeon)."]}